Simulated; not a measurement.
{"property": "capture of carriers at a defect's level", "host": "β-Ga₂O₃", "formula": "Ga2O3", "space_group": "C2/m", "defect": "S on a site of O next to an interstitial H", "symbol": "S_O–H_i", "level": "(+3/+2)", "lies_on": "site 1 of O's 3 kinds (3 Ga at a mean 1.91 Å in the crystal)", "series": ["Capture at the levels of S_O–H_i in β-Ga₂O₃", "Capture at the (+3/+2) level of S_O in β-Ga₂O₃, alone and with a neighbouring defect", "Capture at the (+3/+2) level of H_i in β-Ga₂O₃, alone and with a neighbouring defect"], "method": "Every value is calculated by DFT, and not measured, in our plane-wave PAW DFT code. Each is under its method's name: the screened hybrid HSE06; DD-r²SCAN, which is r²SCAN with a share of 1/ε∞ = 0.265 of unscreened exact exchange; the middle-range hybrid HISS; or plain r²SCAN, whose gap is too narrow. The cell has 170 sites, on r²SCAN's lattice, with one mean-value k-point and smooth cutoffs centred on 510 eV (HSE06 and HISS) and 540 eV (DD-r²SCAN and r²SCAN). Each charge's start came from a search of many sites, shapes and spins in r²SCAN and HSE06, on an earlier build. HSE06 relaxed those starts. To find two states that a downhill path joins, one charge's structure is then given the other charge and relaxed. Each method relaxed both states at those spins, and followed each along the line through the minima, with closed shells kept unpolarised. Lower electronic states were searched for at both minima's structures, and not at the other points. The points take a looser SCF tolerance than the default, which moved a test's energy by under 0.2 meV. Where the carrier leaves its orbital on the defect, the difference of the two curves is extended as a straight line. Levels have Kumagai and Oba's correction (Phys. Rev. B 89, 195205), and count from that method's own band edges. The ions beyond the cell are added, as a second vibration that a point charge displaces, to the relaxation energies, Huang–Rhys factors, light, barriers and cross-sections. Cross-sections follow Alkauskas, Yan and Van de Walle (Phys. Rev. B 90, 075202), on each method's anharmonic curves. All take HSE06's electron–phonon coupling with the bands within 26 meV of the edge, uncorrected for the cell's charge, and a point charge's Sommerfeld factor at HSE06's harmonic mean mass. That analysis is by our own code. There is no spin–orbit coupling, dispersion term, vibrational entropy or narrowing of the gap by vibrations.", "lab_check": {"result": "This kind missed most of the marks that were set before it was compared with measurements. Only its levels passed. The figures are HSE06's, mostly for Si, Ge and GaN, and no gate oxide or silicon nitride was checked.", "levels": "Passed in HSE06 and DD-r²SCAN, and missed in the other two. 55 of 57 were found, and missed by 0.13 eV on average (10% of the gap), and by up to 0.67. DD-r²SCAN's missed by 0.13, HISS's by 0.18 and r²SCAN's by 0.28. Differences within a host missed by 0.14 eV, which is 90% of their mean size, though those over 0.2 eV had the right sign in 93% of pairs. The only three in oxides (Ga₂O₃ and ZnO) were all about 0.4 eV too shallow (34 to 71% of their depth). HSE06's gaps of GaN and AlN are 8% too narrow, and the other hybrids' 5 to 16% too wide. Oxides' gaps may be further off.", "relaxation_energies": "Missed. 20 were too large by 0.17 eV on average (53% of the measured mean), as an offset and not a factor, and the other hybrids' were larger still. In GaN about 0.07 eV of that comes from how the measured ones are defined. Changes within a host were good to 28%, and those over 0.1 eV had the right sign in 96% of pairs. Ten phonon energies were 37% too low, largely as they leave out the ions beyond the cell.", "light": "Missed. All 16 energies were too low, by 0.45 eV on average (17%; DD-r²SCAN's missed by 12% and HISS's by 11%) and by up to 1.3 in ZnO, though changes over 0.2 eV within a host all had the right sign. Ten widths in GaN were within 11% on average, but their order was unreliable.", "cross_sections": "Missed badly. 30 of 44 got a value. The 16 that release under three times their relaxation energy were off by a median factor of 10, and by up to 10⁵. The other 14 were off by a median factor of about 6,000, and by up to 10¹⁰ or more, nearly all too low, as were all 7 at attractive centres.", "barriers": "Missed. The cross-sections' own had a value for only 11, which missed by 0.02 eV on average, or as much as their size. Of the 16 classical barriers on the curves, 8 were under 0.1 eV, and the rest were 0.12 to 2.3 eV. So a high barrier or a small cross-section here doesn't show that the real capture is slow."}, "known_error": "A random sample, of 69 levels of 25 defects, was repeated in HSE06 in a cell about twice as large, at one k-point. In gaps over 2 eV the levels moved by 0.3% of the gap on average, the relaxation energies by 1.5% of their mean and the barriers by 5% of theirs. In narrower gaps those were 1.3%, 7% and 27%, the last mostly in a few cases. Cross-sections typically moved under twofold, but at worst by over 10⁵ (in Ge). By the later, fuller set of those repeats, about one in nine distances between the minima, and one in seven Huang–Rhys factors, moved by 10% or more. Searching 26 crossings in all coordinates changed their barriers by about 20% of their mean, and lowered 5 by over 0.1 eV. In a small cell, VASP's HSE06 repeated 172 sums of the two relaxation energies to 0.3% of their mean in the wider gaps, and to 0.5% in the narrower. In one more it ended in another electronic state, and was 55% higher. A barrier that rests on an extended curve is rough. Searching 61 defects again, with three times the random moves, found a lower state at 7 of their 183 stable charges (4%).", "definitions": "Q is the mass-weighted distance along the straight line from the higher charge's minimum (x = 0) to the lower's (x = 1). A charge's relaxation energy is its energy at the other's structure above its own minimum. Its phonon energy is from the cell's curvature along Q about that minimum, and its Huang–Rhys factor counts the phonons in its relaxation. A barrier on the curves is the least classical energy at which the two states meet, with the carrier at its band's edge. Tunnelling or a crossing off the line can make a real activation energy far lower, and a repulsive centre's field adds to it. Marcus's is (released − λ)²/4λ, for the mean relaxation energy λ, where the two are within twofold. A capture is inverted if it releases more than the final charge's relaxation energy. Light's energies are vertical ones, between the level and that band's edge. They're given where they lie in the gap and both charges keep the carrier on the defect, and don't show that it glows. A width is at half height, for a Gaussian. It takes one vibration along the line for all those in the cell, and so is narrower than they would give wherever soft and stiff ones both take part. A cross-section is for direct capture by many phonons alone, into one final structure, and is the coefficient over √(3kT/m), with the density-of-states mass. It leaves out capture through excited or hydrogen-like states, other vibrations, Auger capture and light, so a real one can be far larger. The carrier is taken to be in its band, though many oxides trap holes by themselves. A host's atom between the sites, with an empty site beside it, has sometimes just swung aside by about 1 Å, with its bonds whole. A small v is a vacancy.", "notes_with_values_in_HSE06_unless_they_name_another_method": ["In this host HSE06 traps a hole with no defect, about 0.24 eV from its band's edge. So a defect binds one only by as much as its level is deeper than that.", "Some of these results are doubtful; see the notes after them."], "band_gap_eV": {"HSE06": 4.21, "DD-r²SCAN": 5.54, "HISS": 5.39, "r²SCAN": 3.02}, "level_above_valence_band_eV": {"HSE06": 1.86, "DD-r²SCAN": 2.43, "HISS": 2.52, "r²SCAN": 0.69}, "distance_between_the_minima_u½Å": {"HSE06": 5.91, "DD-r²SCAN": 6.04, "HISS": 6.13, "r²SCAN": 5.64}, "longest_move_of_an_atom_Å": {"HSE06": 0.85, "DD-r²SCAN": 0.86, "HISS": 0.87, "r²SCAN": 0.83}, "part_of_each_relaxation_energy_from_ions_beyond_the_cell_eV": 0.3, "states": [{"charge": 3, "net_spin_μB": 0, "structure_in_HSE06": "One H lies between the sites, with 1 O at 0.97 Å. One S lies 0.64 Å from a 3-fold site of O, with 1 O at 1.66 Å and 3 Ga at 2.25 to 2.66 Å. Those two atoms are 3.30 Å apart. Of the host's other atoms, these have drawn apart: Ga–O from 1.94 to 3.00 Å.", "relaxation_energy_eV": {"HSE06": 2.86, "DD-r²SCAN": 3.19, "HISS": 3.56, "r²SCAN": 1.78}, "phonon_energy_meV": {"HSE06": 64, "DD-r²SCAN": 67, "HISS": 70, "r²SCAN": 60}, "Huang_Rhys_factor": {"HSE06": 44.0, "DD-r²SCAN": 47.0, "HISS": 51.0, "r²SCAN": 28.0}}, {"charge": 2, "net_spin_μB": 1, "structure_in_HSE06": "One H lies between the sites, with 1 O at 0.97 Å. One S lies 0.34 Å from a 3-fold site of O, with 3 Ga at 2.24 to 2.38 Å and 3 O at 2.75 to 2.88 Å. Those two atoms are 3.36 Å apart.", "relaxation_is_a_rough_one_from_an_extended_curve_in": "HSE06, DD-r²SCAN, HISS and r²SCAN", "relaxation_energy_eV": {"HSE06": 2.5, "DD-r²SCAN": 2.81, "HISS": 2.88, "r²SCAN": 2.5}, "phonon_energy_meV": {"HSE06": 36, "DD-r²SCAN": 37, "HISS": 37, "r²SCAN": 35}, "Huang_Rhys_factor": {"HSE06": 66.0, "DD-r²SCAN": 72.0, "HISS": 73.0, "r²SCAN": 66.0}}], "electron_capture": {"reaction": "S_O–H_i(+3) + e⁻ → S_O–H_i(+2)", "centre": "attractive", "energy_released_eV": {"HSE06": 2.35, "DD-r²SCAN": 3.11, "HISS": 2.87, "r²SCAN": 2.34}, "barrier_rests_on_an_extended_curve_in": "HSE06, DD-r²SCAN, HISS and r²SCAN", "barrier_on_the_curves_eV": {"HSE06": 0.0, "DD-r²SCAN": 0.02, "HISS": 0.0, "r²SCAN": 0.01}, "Marcus's_barrier_eV": {"HSE06": 0.01, "DD-r²SCAN": 0.0, "HISS": 0.01, "r²SCAN": 0.0}, "no_cross_section": "No usable electron–phonon coupling was obtained."}, "hole_capture": {"reaction": "S_O–H_i(+2) + h⁺ → S_O–H_i(+3)", "centre": "repulsive", "energy_released_eV": {"HSE06": 1.86, "DD-r²SCAN": 2.43, "HISS": 2.52, "r²SCAN": 0.69}, "Marcus's_barrier_eV": {"HSE06": 0.06, "DD-r²SCAN": 0.03, "HISS": 0.04, "r²SCAN": 0.25}, "no_cross_section": "No usable electron–phonon coupling was obtained."}, "agreement_between_methods": {"the_level_lies": {"in the gap's lower half": "HSE06, DD-r²SCAN, HISS and r²SCAN"}, "the_lower_barrier_on_the_curves_is": {"the electron's": "HSE06, DD-r²SCAN, HISS and r²SCAN"}, "the_electron's_capture_is": {"not inverted": "HSE06, HISS and r²SCAN", "inverted": "DD-r²SCAN"}, "the_hole's_capture_is": {"not inverted": "HSE06, DD-r²SCAN, HISS and r²SCAN"}, "range_of_λ_among_the_hybrids_as_percent_of_its_mean": 18}, "atoms_in_HSE06": {"orbital_that_takes_the_carrier": "By Löwdin's projections at x = 0.5 and one k-point, which can make like atoms differ, it has 48% on S1 (mostly p) and 28% on O2 (mostly p), and 3% on the half of the atoms that is furthest from the defect.", "bonds_and_near_distances_that_change_most_Å_from_+3_to_+2": ["O2–S1 1.664 → 2.825", "Ga6–O2 3.002 → 1.970", "Ga4–S1 2.664 → 2.330", "Ga5–O2 2.191 → 1.947", "Ga6–O6 1.910 → 2.070", "Ga5–O5 1.960 → 2.061"], "columns": "atom | place at x = 0, in Å from the defect's middle | move to x = 1, in Å | moments at x = 0 and 1, in μB | Bader charges likewise", "nearest_atoms": ["H1 | -0.24 -1.63 -0.03 | 0.02 -0.30 0.04 | 0.00 0.00 | 0.60 0.60", "S1 | 0.24 1.63 0.03 | 0.24 -0.27 -0.10 | 0.00 0.61 | 0.02 -0.59", "O1 | 0.71 -1.64 -0.17 | 0.00 -0.12 0.02 | 0.00 0.00 | -1.28 -1.29", "O2 | -1.18 2.36 0.50 | -0.49 0.53 0.44 | 0.00 0.06 | -1.24 -1.31", "O3 | -1.68 -0.24 0.95 | 0.05 0.14 -0.03 | 0.00 0.11 | -1.34 -1.29", "Ga1 | 1.39 1.46 1.96 | 0.00 -0.05 0.03 | 0.00 0.02 | 1.88 1.89", "O4 | -1.63 -3.16 0.92 | 0.01 0.07 -0.02 | 0.00 0.00 | -1.34 -1.35", "Ga2 | 1.29 -1.63 1.68 | 0.02 -0.03 -0.01 | 0.00 0.00 | 1.99 1.99", "Ga3 | 1.14 3.11 -1.57 | -0.04 -0.02 -0.01 | 0.00 0.02 | 1.97 1.98", "Ga4 | 1.12 -0.19 -1.71 | 0.03 0.01 0.02 | 0.00 0.01 | 2.00 1.97", "Ga5 | -2.01 1.25 2.19 | -0.02 0.16 -0.05 | 0.00 0.00 | 2.05 2.06", "O5 | -2.19 -0.16 3.55 | 0.00 0.03 -0.04 | 0.00 0.00 | -1.34 -1.34", "Ga6 | -2.05 4.59 2.31 | 0.05 -0.15 -0.20 | 0.00 0.00 | 2.02 2.05", "O6 | -2.18 6.01 3.58 | 0.01 -0.05 -0.07 | 0.00 0.00 | -1.35 -1.34"]}, "curves_in_HSE06": {"columns": "x | Q in u½Å | the cell's energy in eV above its own minimum, of S_O–H_i(+3) | of S_O–H_i(+2). Brackets mark a point that the curve leaves out, as one charge's electrons are changing their state there or before it, and a dash one that wasn't obtained.", "points": ["-0.31 | -1.83 | 2.665 | (4.832)", "-0.25 | -1.45 | 1.453 | (3.617)", "-0.17 | -1.03 | 0.636 | (2.793)", "-0.12 | -0.68 | 0.246 | (2.386)", "0.00 | 0.00 | 0.000 | (1.996)", "0.12 | 0.74 | 0.183 | 1.527", "0.25 | 1.48 | 0.594 | 1.031", "0.38 | 2.22 | 1.091 | 0.654", "0.50 | 2.96 | 1.581 | 0.403", "0.62 | 3.69 | 1.997 | 0.245", "0.75 | 4.43 | 2.289 | 0.139", "0.88 | 5.17 | 2.454 | 0.051", "1.00 | 5.91 | 2.561 | 0.000", "1.23 | 7.29 | (3.135) | 0.440", "1.27 | 7.48 | (3.310) | 0.607", "1.37 | 8.09 | (4.164) | 1.445", "1.46 | 8.62 | (5.400) | 2.674"]}, "host_crystal": {"primitive_cell_Å": ["0.0000 3.0398 0.0000", "-1.3888 0.0000 5.6410", "6.1283 -1.5199 0.0022"], "supercell_matrix": [[-2, -2, -1], [-4, 1, 0], [1, -1, -2]], "nearest_image_Å": 12.6, "means_over_directions_in_r²SCAN": {"optical_permittivity": 3.78, "static_permittivity": 11.0, "mean_longitudinal_optical_phonon_meV": 80}, "masses_of_one_band_and_valley_in_HSE06": {"electron": {"density_of_states": 0.27, "harmonic_mean": 0.27}, "hole": {"density_of_states": 3.7, "harmonic_mean": 3.6}}}, "notes_on_the_results": {"notes_with_values_in_HSE06_unless_they_name_another_method": ["At the other charge's structure S_O–H_i(+3) has a lower electronic state than the one whose values are given: by 0.27 eV in HSE06 (net spin 2 μB), 0.44 eV in DD-r²SCAN (net spin 2 μB), 0.46 eV in HISS (net spin 2 μB) and 0.13 eV in r²SCAN (net spin 2 μB).", "S_O–H_i(+2) is never the lowest charge (a negative U), by at least 0.56 eV: +3 and +1 are equal at 1.30 eV from the valence band's edge.", "In the search for starts this pair at +3 and +2 lay above its separated parts at every Fermi level, so there it isn't bound, and would last only while they can't move.", "In HSE06, DD-r²SCAN, HISS and r²SCAN an atom moves by over 0.6 Å, so one straight vibration describes the change only roughly.", "In r²SCAN the relaxation energy of S_O–H_i(+3) is from a calculated point that the curves leave out, where the carrier has partly spread. The extended curve passes above it, at 1.99 eV, since the spreading lowers that point and the extension can overshoot."]}, "run_times": ["HSE06 relaxation and search for lower electronic states in our DFT code, 3 runs (171 atoms): 22 to 46 s each on one H100.", "HSE06 in our DFT code: both charges' relaxations, the points of both curves, and the searches for lower electronic states (171 atoms): 356 s on one H100.", "HSE06 relaxation of the perfect supercell, and band edges in the primitive cell, in our DFT code (170 atoms): 19 s on one H200.", "HSE06 electron–phonon couplings with the band edges in our DFT code (171 atoms): 94 s on one H100.", "DD-r²SCAN in our DFT code: both charges' relaxations, the points of both curves, and the searches for lower electronic states (171 atoms): 461 s on one H100.", "DD-r²SCAN relaxation of the perfect supercell, and band edges in the primitive cell, in our DFT code (170 atoms): 17 s on one H200.", "HISS in our DFT code: both charges' relaxations, the points of both curves, and the searches for lower electronic states (171 atoms): 383 s on one H100.", "HISS relaxation of the perfect supercell, and band edges in the primitive cell, in our DFT code (170 atoms): 51 s on one H200.", "r²SCAN in our DFT code: both charges' relaxations, the points of both curves, and the searches for lower electronic states (171 atoms): 1,200 s on 32 vCPUs (AMD EPYC 9755).", "r²SCAN relaxation of the perfect supercell, and band edges in the primitive cell, in our DFT code (170 atoms): 20 s on 32 vCPUs (AMD EPYC)."]}